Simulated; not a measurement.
{"formula": "Cs2NaMnO4", "space_group": "P2_1/m", "property": "effective masses", "method": {"name": "r²SCAN+U without spin–orbit coupling or phonons, as the bare bands' conductivity masses, averaged over each edge's carriers at 300 K", "program": "The DFT code and BoltzTraP2 26.3.1"}, "notes": ["A carrier's mass is the harmonic mean over directions.", "The distance to the next band is the least at one k-point, among the states within 0.1 eV of the edge.", "A density-of-states mass is that of one band with both spins which would hold as many carriers.", "The moments are held in their order, which a real crystal may have lost at 300 K. Another order, even of nearly the same energy, can halve or double a heavy mass.", "These masses can depend strongly on the U, and with the same U two codes differed by a quarter in one of our tests. Real carriers in such a crystal may hop as small polarons, which are left out.", "Coordinates of k are in the reciprocal axes of the conventional cell.", "The remaining notes are on the crystal's structure and ground state.", "In our tests on oxides, the gap in r²SCAN with a U missed measured ones by 0.5 eV on average, and was about as often too wide as too narrow.", "r²SCAN+U can choose the wrong magnetic order, or give one to a crystal that really has none."], "caution": "Some of these results are doubtful; see the notes after them.", "structure": {"cell": {"a": 6.035, "b": 6.133, "c": 8.253, "beta": 92.79}, "sites": [["Cs", "2e", 0.1503, 0.25, 0.182], ["Cs", "2e", 0.6993, 0.25, 0.4904], ["Na", "2e", 0.6287, 0.25, 0.973], ["Mn", "2e", 0.2071, 0.25, 0.7589], ["O", "2e", 0.199, 0.25, 0.5545], ["O", "2e", 0.9451, 0.25, 0.8253], ["O", "4f", 0.3468, 0.0276, 0.8332]], "relaxed_in": "r²SCAN+U (U = 1.7 eV on Mn)", "starting_structure": "a guess, made by putting other elements into another crystal's structure, and relaxing or resizing it with learned potentials"}, "values": {"electron_mass_mₑ": 13, "electron_masses_by_direction_mₑ": {"along b": 9.2, "at 17° from [101]": 12, "along [10−1]": 31}, "electron_density_of_states_mass_mₑ": 8.1, "effective_density_of_conduction_states_at_300_K_per_cm3": 5.8e+20, "conduction_bottom_at": "near k = (0.34, 0, 0.24)", "distance_to_the_next_conduction_band_of_its_spin_eV": 0.0, "distance_to_the_conduction_bottom_of_the_other_spin_eV": 0.73, "hole_mass_mₑ": 7.2, "hole_masses_by_direction_mₑ": {"along b": 3.1, "at 4° from [10−1]": 16, "at 14° from [101]": 29}, "hole_density_of_states_mass_mₑ": 5.6, "effective_density_of_valence_states_at_300_K_per_cm3": 3.4e+20, "valence_top_at": "zone-boundary point k = (0.5, 0, 0)", "distance_to_the_next_valence_band_of_its_spin_eV": 0.0, "distance_to_the_valence_top_of_the_other_spin_eV": 1.2}, "ground_state": {"method": "r²SCAN+U", "program": "dft", "energy_above_hull_meV_per_atom": 0, "magnetic_order": "ferromagnetic", "kind_of_order_is_decided_in_this_method": false}, "notes_on_the_results": {"notes": ["The conduction band comes within 0.02 eV of its bottom at the zone-boundary point k = (0.5, 0, 0) too.", "The remaining notes are on the crystal's structure and ground state.", "The magnetic order is undecided, since the lowest states are too close to rank with confidence.", "The gap depends on the order: in r²SCAN+U and on the same k-points, another state, with opposed spins and no net moment, has a gap that is 0.14 eV wider."], "on_the_method": {"known_error": "We have no test on magnets or on bands as narrow as its electrons' and holes', whose masses depend strongly on the functional and the U, and whose real carriers often hop as small polarons."}}, "run_times": {"this_property": ["r²SCAN+U single point with band energies, 6 runs (16 atoms, 144 k-points, spin-polarised): from 12 s (bands at 1 k-point) to 1.7 min (bands at 320 k-points) on 16 vCPUs, summing to 3.5 min.", "BoltzTraP2, band interpolation and Boltzmann transport (16 atoms, 10 bands, 536 irreducible k-points): 9 s on 4 vCPUs (AMD EPYC).", "Together these used 57 vCPU-minutes."]}}